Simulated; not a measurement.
{"formula": "TaNb2O7F", "space_group": "Cmmm", "property": "orbital make-up of the electronic states", "method": {"name": "r²SCAN, with Löwdin's projections of the states", "program": "our DFT code", "known_error": "In our tests on 61 crystals, our DFT code and VASP agreed within 0.05 eV on a centre and 1 point on a share nine times in ten, but another choice of orbitals often changes a share by 10 to 60% of itself, and typically moves a centre by 0.1 eV, or by 0.3 for an early metal's d and 0.7 for a metal's p."}, "notes": ["Our DFT code projects the states on free atoms' orbitals, made orthogonal by Löwdin's method, and our own script averages over energy, so counts and shares are approximate.", "A shell's centre is the mean energy of the middle 80% of its filled states, over all its element's atoms, and its marks are the means around their 10% and 90% points. Its count includes its share of the bonds, so a formally empty shell has one too.", "What a shell has below the lowest energy that is counted, as in the 2s bands of N, O and F, is left out, so its count can be short.", "Energies are from the valence-band top, and states are counted down to −12 eV. A shell may have gaps between its marks, so its centre is a mean and needn't be a level. Weight in a distant band can pull a mark far out, and the centre too.", "The shares of the highest filled and the lowest empty state are means over any states that are degenerate with them. Those within 0.3 eV can differ, since a flatter band nearby can outweigh that state.", "The rest of the states lies in shells that aren't named, such as most elements' outer s, or in no orbital, as between the atoms. Most metals' empty p shells aren't projected on, so their neighbours' counts and shares take in part of that weight.", "These states are calculated without spin–orbit coupling, which would split Ta 5d.", "The remaining notes are on the crystal's structure and ground state.", "The gap in r²SCAN is typically 20 to 30% too narrow, by our tests."], "structure": {"cell": {"a": 6.454, "b": 10.718, "c": 3.841}, "sites": [["Ta", "2a", 0, 0, 0], ["Nb", "4i", 0, 0.3018, 0], ["O", "2d", 0, 0, 0.5], ["O", "4j", 0, 0.315, 0.5], ["O", "8p", 0.1911, 0.1461, 0], ["F", "2b", 0.5, 0, 0]], "relaxed_in": "r²SCAN", "starting_structure": "a calculated one, made by putting other elements into a structure from the Materials Project or the Crystallography Open Database and relaxing it with the learned potential PET-OMat"}, "values": {"filled_shells": {"Ta 5d": {"electrons_per_atom": 2.2, "centre_eV": -4.05, "lower_mark_eV": -5.9, "upper_mark_eV": -2.0}, "Nb 4d": {"electrons_per_atom": 2.4, "centre_eV": -4.14, "lower_mark_eV": -6.0, "upper_mark_eV": -2.0}, "O 2p": {"electrons_per_atom": 4.8, "centre_eV": -2.67, "lower_mark_eV": -5.3, "upper_mark_eV": -0.7}, "F 2p": {"electrons_per_atom": 5.6, "centre_eV": -4.06, "lower_mark_eV": -6.0, "upper_mark_eV": -2.1}}, "shares_within_0.3_eV_of_the_valence_band_top_percent": {"O 2p": 98, "Ta 5d": 1, "the rest": 1}, "shares_within_0.3_eV_of_the_conduction_band_bottom_percent": {"Nb 4d": 86, "Ta 5d": 8, "O 2p": 4, "the rest": 1}, "shares_of_the_highest_filled_state_percent": {"O 2p": 99}, "shares_of_the_lowest_empty_state_percent": {"Nb 4d": 90, "Ta 5d": 8, "O 2p": 2}}, "ground_state": {"method": "r²SCAN", "program": "our DFT code", "energy_above_hull_meV_per_atom": 9, "magnetic_order": "none"}, "run_times": {"this_property": ["Our DFT code, r²SCAN single point with density of states (11 atoms, 175 k-points, 1,500-point k-mesh for the density of states): 12 s on 16 vCPUs (AMD EPYC)."]}}